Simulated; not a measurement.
{"formula": "TiCo", "space_group": "Pm-3m", "property": "relaxed structure and ground state", "method": {"name": "revPBE+D3", "program": "dft", "in_general": "The crystal is relaxed with density functional theory in a plane-wave PAW code, using revPBE+D3, with spin. That is revPBE, a GGA functional, with the D3(BJ) correction for dispersion forces. DFT starts from a learned potential's guess (PET-MAD or PET-OMat) where that lies near the starting structure, and from the starting structure too where the guess goes far. A few collinear magnetic orders are tried wherever a moment survives, and the relaxation keeps the starting symmetry unless such an order lowers it. All this is at 0 K, for perfectly ordered crystals, without zero-point energy, spin–orbit coupling or a Hubbard U."}, "values": {"volume_Å3_per_atom": 12.56, "density_g_per_cm3": 7.06, "formation_energy_eV_per_atom": -0.436, "band_gap_eV": 0.0, "magnetic_order": "ferromagnetic", "net_spin_moment_μB_per_formula_unit": 0.84, "largest_atomic_spin_moment_μB": 0.91}, "structure": {"cell": {"a": 2.928}, "sites": [["Ti", "1a", 0, 0, 0], ["Co", "1b", 0.5, 0.5, 0.5]], "relaxed_in": "revPBE+D3", "starting_structure": "a calculated one from the Materials Project", "before_relaxation": {"space_group": "Pm-3m", "cell": {"a": 2.986}, "sites": [["Ti", "1a", 0, 0, 0], ["Co", "1b", 0.5, 0.5, 0.5]]}}, "notes_on_the_results": {"notes": ["Relaxed TiCo: space group Pm-3m, 2 atoms in the primitive cell, 12.56 Å³ per atom, 7.06 g/cm³", "Neighbours: Ti has 8 Co at 2.54 Å and 6 Ti at 2.93 Å. Co has 8 Ti at 2.54 Å and 6 Co at 2.93 Å.", "Formation energy: −0.436 eV per atom, from ω-Ti (space group P6/mmm; revPBE+D3 puts this form 19 meV per atom lower than hcp Ti) and ferromagnetic hcp Co (space group P6_3/mmc).", "Magnetism: ferromagnetic, with a net moment of 0.84 μB per formula unit (μ₀M = 0.390 T). The moments within atomic spheres, whose radii are about 0.4 of each atom's shortest bond and so grow with it, are Co 0.91 μB.", "This is the lowest state found from seven collinear starts. On the structure relaxed from parallel spins, rougher runs with fewer k-points give the states these energies in meV per Co, by the share of Co–Co pairs that are opposed: parallel, 0; 1/6 at 2.93 Å, +17.3; 1/3 at 2.93 Å (0.7 μB on Co), +25; all at 2.93 Å (0.5 μB on Co), +27. With each relaxed and with the full k-points, the best other state lies 4.1 meV per Co higher. The best other state turns over less often than the simplest orders do, as with two layers up and two down, or unevenly, as with one spin in four. The lowest of those simplest orders lies at +21 meV per Co with the full k-points. The list leaves out further states, from +28 up.", "Band gap (revPBE+D3): none, so it is a metal. The density of states at the Fermi level, averaged over about 0.1 eV, is 0.86 per eV per atom. Its spin polarisation is 45%, in favour of the majority spin."]}, "run_times": {"this_calculation": ["revPBE+D3 single point, 10 runs: from 3 s (2 atoms, 500 k-points, spin-polarised) to 38 s (8 atoms, 2,048 k-points, spin-polarised) on 4 vCPUs (Intel Xeon), summing to 2.4 min.", "revPBE+D3 relaxation, 5 runs (spin-polarised): from 9 s (2 atoms, 3,456 k-points, 6 steps) to 29 s (8 atoms, 392 k-points, 6 steps) on 4 vCPUs (Intel Xeon), summing to 95 s.", "revPBE+D3 relaxation (4 atoms, 4,096 k-points, spin-polarised, 5 steps): 11 s on 16 vCPUs (Intel Xeon).", "revPBE+D3 single point with band energies (2 atoms, 8,192 k-points, bands at 288 k-points, spin-polarised): 8 s on 4 vCPUs (Intel Xeon).", "s-dftd3, D3 dispersion energies at several volumes (2 atoms): 1 s on 4 vCPUs (AMD EPYC).", "Together these used 20 vCPU-minutes."]}}